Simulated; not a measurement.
{"formula": "MgGeP2", "space_group": "I-42d", "property": "surface energy and band edges", "of": {"face": "(1 0 1)", "termination": "half a plane of P, with Mg at 0.63 Å beneath it as cut"}, "method": {"name": "r²SCAN on a slab, with HSE06 for the band edges that are marked so", "program": "dft", "known_error": "In our tests on ten faces, ionisation energies were on average 0.4 eV off in HSE06 and 0.8 in r²SCAN, and up to 1.1 and 1.7 too low (MgO), and seven faces' affinities 0.3 and 0.4 eV off on average, and up to 0.9 and 1.2; the surface energy is untested."}, "notes": ["The band edges are the crystal's own, and leave out the face's states in the gap.", "The cut leaves half of one plane on each side, and a face that ends in a whole plane can have very different values.", "The cut breaks 8.6 Mg–P (2.54 Å) and 2.9 Ge–P (2.33 Å) bonds per nm², for the two new faces together.", "The slab is bare and stoichiometric. A learned potential (PET-OMat) chose its cut and starting positions, from which r²SCAN relaxed it, with its middle held. A reconstruction may have been missed.", "The remaining notes are on the crystal's structure and ground state.", "The gap in r²SCAN is typically 20 to 30% too narrow, by our tests."], "caution": "Some of these results are doubtful; see the notes after them.", "structure": {"cell": {"a": 5.766, "c": 10.611}, "sites": [["Mg", "4a", 0, 0, 0], ["Ge", "4b", 0, 0, 0.5], ["P", "8d", 0.2805, 0.25, 0.125]], "relaxed_in": "r²SCAN", "starting_structure": "a calculated one from the Materials Project", "slab": {"atoms": 64, "thickness_A": 20.3, "surface_cell": {"a": 5.77, "b": 12.08, "gamma": 90.0}}}, "values": {"surface_energy_J_per_m2": 0.97, "ionisation_energy_eV": 4.87, "electron_affinity_eV": 3.14, "ionisation_energy_hse06_eV": 5.11, "electron_affinity_hse06_eV": 3.01, "gap_at_face_eV": 0.9, "filled_surface_states_above_valence_top_eV": 0.24, "empty_surface_states_below_conduction_bottom_eV": 0.59, "tensile_surface_stress_averaged_over_directions_N_per_m": 2.5, "outer_atoms_move_out_from_slab_middle_A": {"P": -0.39}}, "ground_state": {"method": "r²SCAN", "program": "dft", "energy_above_hull_meV_per_atom": 4, "magnetic_order": "none"}, "notes_on_the_results": {"notes": ["Relaxing forms new P–P bonds of 2.28 Å.", "It moves P atoms by up to 1.2 Å, so the values are of a face that has rearranged, and may no longer end as it was cut.", "Another cut of this face gives 0.93 J/m², as the mean of its two sides."]}, "run_times": {"this_property": ["The learned potential PET-OMat, first guess at the structure, which DFT may not use (8 atoms): 12 s on 4 vCPUs (AMD EPYC).", "The learned potential PET-OMat, screening and relaxations of candidate slabs, 3 runs (at most 128 atoms): from 49 s (1 face) to 3.5 min (13 faces) on 16 vCPUs, summing to 5.6 min.", "r²SCAN relaxation in a fixed cell, 8 runs (cell with vacuum): from 33 s (24 atoms, 9 k-points, 3 steps) to 7.8 min (64 atoms, 6 k-points, 8 steps) on 16 vCPUs, summing to 27 min.", "r²SCAN single point, 10 runs: from 4 s (8 atoms, 54 k-points) to 51 s (8 atoms, 1,170 k-points) on 4 vCPUs (AMD EPYC), summing to 3.2 min.", "r²SCAN single point, 17 runs: from 15 s (16 atoms, 105 k-points) to 12 min (64 atoms, 54 k-points, cell with vacuum) on 16 vCPUs, summing to 29 min.", "r²SCAN single point with band energies, 4 runs (cell with vacuum): from 96 s (40 atoms, 9 k-points, bands at 20 k-points) to 7.5 min (64 atoms, 15 k-points, bands at 18 k-points) on 16 vCPUs, summing to 17 min.", "r²SCAN single point with band energies (8 atoms, 75 k-points, bands at 1 k-point): 3 s on 4 vCPUs (AMD EPYC).", "HSE06 single point with band energies (8 atoms, 75 k-points, bands at 3 k-points): 31 s on 16 vCPUs (AMD EPYC).", "HSE06 single point, 4 runs (cell with vacuum): from 77 s (24 atoms, 4 k-points) to 21 min (48 atoms, 3 k-points) on 16 vCPUs, summing to 49 min.", "Together these used 35 vCPU-hours.", "These runs were for 6 cuts of its faces together."]}}